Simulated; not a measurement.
{"formula": "ScSe5", "space_group": "Cmcm", "property": "electric field gradients and quadrupole couplings", "method": {"name": "r²SCAN+rVV10", "program": "dft", "known_error": "In our tests on 74 crystals, 83 quadrupole couplings of various elements lay typically 10% from the measured ones, and within 25% four times in five, though small ones can be far off."}, "notes": ["The gradients are for atoms at rest. Vzz is the tensor's principal value of largest size. A coupling is the size of eQVzz/h, for the isotope's tabulated quadrupole moment Q (Stone, IAEA, INDC(NDS)-0833, 2021). A site's number counts its element's sites in the structure's order."], "caution": "Some of these results are doubtful; see the notes after them.", "structure": {"cell": {"a": 3.52, "b": 14.296, "c": 12.259}, "sites": [["Sc", "4c", 0, 0.1765, 0.25], ["Se", "4c", 0, 0.82, 0.25], ["Se", "8f", 0, 0.2835, 0.0632], ["Se", "8f", 0, 0.449, 0.6554]], "relaxed_in": "r²SCAN+rVV10", "starting_structure": "a calculated one from the Alexandria database"}, "values": {"sites": {"Sc": {"Vzz_1e21_V_per_m2": 0.65, "asymmetry": 0.28, "Vzz_axis": "along a", "isotope": "45Sc", "quadrupole_coupling_size_MHz": 3.44, "highest_NQR_line_MHz": 0.73}, "Se1": {"Vzz_1e21_V_per_m2": 27.9, "asymmetry": 0.9}, "Se2": {"Vzz_1e21_V_per_m2": -55.3, "asymmetry": 0.08}, "Se3": {"Vzz_1e21_V_per_m2": 44.2, "asymmetry": 0.65}}}, "ground_state": {"method": "r²SCAN+rVV10", "program": "dft", "energy_above_hull_meV_per_atom": 128, "magnetic_order": "none"}, "notes_on_the_results": {"notes": ["At Se1, Se2 and Se3, a coarser mesh of k-points may change the gradient by up to a quarter, or by 0.04 × 10²¹ V/m² where it is small.", "Where the asymmetry is near 1, Vzz's sign and axis say little."]}, "run_times": {"this_property": ["r²SCAN+rVV10 single point with electric field gradients, 2 runs (12 atoms): 10 s (324 k-points) and 14 s (648 k-points) on 16 vCPUs (AMD EPYC)."]}}